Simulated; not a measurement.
{"title": "The residual resistivity of TiN (rock salt) with vacancies on sites of N, 2.9 for each 100 of all its sites, which is 6% of its N sites", "composition, at.%": {"Ti": 51.5, "N": 48.5}, "the perfect crystal": "TiN (rock salt), Fm-3m (225)", "series": ["The residual resistivity of TiN (rock salt) with vacancies on sites of N", "The residual resistivity of TiN (rock salt) with defects, about 3 for each 100 of all the crystal's sites", "The residual resistivity of nitrides with vacancies on sites of N, about 3 for each 100 of all the crystal's sites"], "method": "The Kubo–Greenwood formula, summed by our own script on the levels and velocities of plane-wave PAW DFT in VASP 6.6.1, in r²SCAN, PBEsol and LDA, all on structures that PBEsol relaxed at 520 eV on 2×2×2 k-points. Each method has one self-consistent run on each cell, on 8 other inequivalent k-points, at 400 eV, with a Gaussian smearing of 0.1 eV and the PBE PAW datasets N and Ti_pv. The runs have no spin, and no moments were tried. A periodic cell conducts perfectly by itself, so each one's conductivity, as a mean over directions, was summed with an added scattering rate η of 0.1 to 0.5 eV (a Lorentzian's half width), and fitted to 1/(ρ + aη) + cη. The result is the cells' mean ρ, and the extrapolation is our own. The atoms are at rest, so it leaves out phonons, as well as grain boundaries, surfaces, spin–orbit coupling and localisation beyond the cell.", "structures found by": "Three supercells of different shapes each had 104 Ti and 104 N sites. In each, 6 random N atoms were taken out. Each cell was shaken and relaxed on the learned potential PET-MAD, and PBEsol then relaxed its atoms and its cell. The disorder is frozen in, and wasn't annealed. We didn't calculate whether the crystal would hold so much, or would hold it in this form, so a real film may instead have other defects, clusters or a second phase.", "our tests": "We compared about 680 of our results with about 3 defects for each 100 sites, in PBEsol, with the dilute limit by another method and program, which they needn't match exactly. In hosts with ample carriers, about 530 defects with no spin gave a median of 0.99 times that limit, with four fifths between 0.78 and 1.22 times, and all between 0.3 and 2.5. Another 70 weak scatterers, whose limit is under 5 µΩ·cm, gave 0.8 to 2.3 times, and 34 that were run with spin 0.2 to 1.9. In semimetals and other hosts with few carriers, 46 gave 0.1 to 3.3 times. That leaves out the cases that we call unresolved and ten whose guests lay in another place, and no larger amount was compared. The functionals share these errors, so their spread is no bound on them.", "lab check": "This method narrowly passed its lab check on crystals. r²SCAN (or PBEsol, for three with moments) was off by a factor of 1.32 on average, where our limit for passing is 1.35, against the measured residual resistivities of 21 crystals with 2 to 26% of vacancies or solutes. It gave 0.6 to 1.3 times the measured value, but 3.5 times for one nitride whose perfect crystal is unstable. It put in the right order all ten pairs that differ only in amount, and whose measured values differ by over 20%. None had interstitials or exchanged atoms, and none was of NiAl, TiN, Ru, Mo, Rh or Ir.", "results": {"r²SCAN": {"the residual resistivity, in µΩ·cm": 42.2, "the same from each cell alone, µΩ·cm": [47.1, 42.3, 37.4], "the same from η of 0.2 to 0.6 eV, µΩ·cm": 44.0, "the same for the perfect crystal, which should give zero, µΩ·cm": 0.2, "states at the Fermi level, per eV and atom": 0.39, "the perfect crystal's states there": 0.41}, "PBEsol": {"the residual resistivity, in µΩ·cm": 42.5, "the same from each cell alone, µΩ·cm": [46.8, 42.8, 37.9], "the same from η of 0.2 to 0.6 eV, µΩ·cm": 44.3, "the same for the perfect crystal, which should give zero, µΩ·cm": 0.2, "states at the Fermi level, per eV and atom": 0.39, "the perfect crystal's states there": 0.42}, "LDA": {"the residual resistivity, in µΩ·cm": 43.0, "the same from each cell alone, µΩ·cm": [47.1, 43.5, 38.3], "the same from η of 0.2 to 0.6 eV, µΩ·cm": 44.7, "the same for the perfect crystal, which should give zero, µΩ·cm": 0.2, "states at the Fermi level, per eV and atom": 0.4, "the perfect crystal's states there": 0.42}}, "the methods' range, as % of their mean": 2, "the resistivity over the number of defects for each 100 of all the sites, µΩ·cm": {"r²SCAN": 15, "PBEsol": 15, "LDA": 15}, "each element's rough share of the states at the Fermi level within the atoms' spheres, in r²SCAN, %": {"Ti": 90, "N": 10}, "the relaxed cells, in PBEsol": {"density, g/cm³": 5.44, "the perfect crystal's density, g/cm³": 5.51, "swelling over the perfect crystal with as many sites, % by volume (unsure by 0.5 points or more)": -0.1, "the largest principal strain of any cell against the perfect crystal, at equal volumes, % (unsure by up to 2 points)": 0.2, "rms move of the atoms from their sites, Å": 0.04, "shortest and typical distance from an atom of the first element to the nearest of the second, Å": {"N–N": [2.94, 2.96], "N–Ti": [2.01, 2.09], "Ti–Ti": [2.86, 2.91]}}, "the first cell": {"vectors, Å": [[6.315, -8.42, 6.308], [-10.523, -6.313, 0.002], [4.214, -6.318, -10.521]], "atoms, Å": [["N", -2.09, -16.83, -4.21], ["N", -2.11, -8.43, -8.41], ["N", 6.31, -14.74, -2.1], ["N", 8.42, -12.63, -2.12], ["N", 0.01, -16.83, -2.13], ["N", 2.12, -10.53, -6.32], ["N", 4.21, -8.42, -6.31], ["N", -4.19, -12.62, -6.31], ["N", 2.1, -12.64, -4.21], ["N", 4.22, -10.53, -4.21], ["N", -4.21, -14.74, -4.21], ["N", 2.1, -14.74, -2.12], ["N", 4.2, -12.63, -2.1], ["N", 6.32, -10.52, -2.11], ["N", -2.09, -14.74, -2.12], ["N", -4.19, -8.43, -6.31], ["N", 4.21, -14.72, 0.0], ["N", 6.34, -12.63, 0.01], ["N", -2.1, -16.85, 0.01], ["N", 0.0, -8.43, -6.31], ["N", 2.11, -6.3, -6.3], ["N", -6.33, -10.52, -6.3], ["N", -2.1, -12.62, -4.22], ["N", -0.02, -10.51, -4.22], ["N", 2.11, -8.43, -4.21], ["N", 4.21, -6.31, -4.22], ["N", -4.19, -10.52, -4.22], ["N", 0.01, -12.64, -2.11], ["N", 2.11, -10.54, -2.09], ["N", 4.21, -8.41, -2.1], ["N", -4.22, -12.63, -2.09], ["N", 0.01, -14.72, 0.0], ["N", 4.2, -10.55, -0.01], ["N", -4.21, -14.72, 0.0], ["N", -4.2, -6.31, -4.22], ["N", 4.19, -12.63, 2.09], ["N", 6.32, -10.53, 2.1], ["N", -2.1, -14.73, 2.1], ["N", -2.11, -8.43, -4.23], ["N", 0.0, -6.32, -4.21], ["N", -6.32, -8.42, -4.22], ["N", -2.1, -10.52, -2.09], ["N", 0.01, -8.42, -2.11], ["N", 2.11, -6.31, -2.11], ["N", -6.32, -10.53, -2.1], ["N", -2.1, -12.63, 0.0], ["N", 0.01, -10.53, 0.0], ["N", 2.12, -8.41, 0.0], ["N", -4.22, -10.53, 0.01], ["N", 0.02, -12.63, 2.1], ["N", 2.11, -10.53, 2.09], ["N", 4.21, -8.41, 2.09], ["N", -4.22, -12.64, 2.09], ["N", -6.32, -6.32, -2.11], ["N", 2.11, -12.63, 4.21], ["N", 4.21, -10.53, 4.21], ["N", -4.2, -14.74, 4.2], ["N", -4.21, -8.42, -2.1], ["N", -2.1, -6.31, -2.1], ["N", 0.02, -4.21, -2.11], ["N", -8.41, -8.43, -2.11], ["N", -2.1, -8.41, 0.0], ["N", -0.01, -6.32, 0.0], ["N", 2.12, -4.22, 0.01], ["N", -6.31, -8.41, 0.0], ["N", -2.1, -10.53, 2.1], ["N", 0.01, -8.42, 2.1], ["N", 2.12, -6.32, 2.09], ["N", -6.31, -10.53, 2.09], ["N", -2.1, -12.62, 4.23], ["N", -0.01, -10.52, 4.22], ["N", 2.1, -8.42, 4.2], ["N", 4.21, -6.31, 4.22], ["N", 0.02, -16.83, -6.29], ["N", -6.32, -4.21, -0.01], ["N", 6.33, -16.83, -4.21], ["N", 8.41, -14.74, -4.21], ["N", 0.01, -18.94, -4.22], ["N", -4.2, -6.32, 0.0], ["N", -2.1, -4.21, 0.0], ["N", -0.01, -2.09, 0.0], ["N", -8.42, -6.32, 0.0], ["N", -4.21, -8.42, 2.1], ["N", -2.1, -6.31, 2.11], ["N", 0.01, -4.21, 2.1], ["N", -4.2, -14.73, -8.42], ["N", 2.1, -14.75, -6.29], ["N", 4.21, -12.63, -6.31], ["N", 6.31, -10.52, -6.33], ["N", -2.09, -14.74, -6.3], ["N", 4.21, -14.74, -4.21], ["N", 6.32, -12.63, -4.21], ["N", -2.11, -12.62, -8.4], ["N", -0.01, -10.52, -8.41], ["N", 2.11, -8.42, -8.42], ["N", 4.22, -6.32, -8.41], ["N", -4.19, -10.51, -8.42], ["N", 0.0, -12.64, -6.3], ["Ti", 6.32, -12.63, -6.33], ["Ti", 2.12, -19.03, -4.2], ["Ti", 4.3, -16.85, -4.2], ["Ti", 6.3, -14.72, -4.21], ["Ti", 8.42, -12.64, -4.22], ["Ti", -0.01, -12.61, -8.4], ["Ti", 2.1, -10.52, -8.42], ["Ti", 4.22, -8.43, -8.42], ["Ti", -2.09, -16.82, -6.31], ["Ti", 0.01, -14.73, -6.38], ["Ti", 2.09, -12.66, -6.3], ["Ti", 4.2, -10.53, -6.32], ["Ti", -0.07, -16.91, -4.21], ["Ti", 2.18, -14.67, -4.21], ["Ti", 4.22, -12.63, -4.2], ["Ti", 6.34, -10.54, -4.22], ["Ti", 0.02, -18.94, -2.11], ["Ti", 2.11, -16.85, -2.05], ["Ti", 4.19, -14.75, -2.11], ["Ti", 6.3, -12.63, -2.1], ["Ti", -4.2, -12.61, -8.41], ["Ti", -2.11, -10.52, -8.5], ["Ti", -0.01, -8.43, -8.4], ["Ti", 2.12, -6.33, -8.41], ["Ti", -4.2, -14.72, -6.32], ["Ti", -2.09, -12.72, -6.31], ["Ti", 0.09, -10.54, -6.32], ["Ti", 2.09, -8.4, -6.33], ["Ti", 4.21, -6.32, -6.3], ["Ti", -2.19, -14.72, -4.2], ["Ti", -0.02, -12.54, -4.21], ["Ti", 2.1, -10.52, -4.2], ["Ti", 4.24, -8.41, -4.2], ["Ti", -2.09, -16.82, -2.1], ["Ti", 0.03, -14.72, -2.04], ["Ti", 2.1, -12.64, -2.19], ["Ti", 4.2, -10.52, -2.1], ["Ti", 0.0, -16.84, -0.02], ["Ti", 2.1, -14.81, -0.01], ["Ti", 4.3, -12.63, -0.02], ["Ti", 6.32, -10.52, 0.01], ["Ti", -4.29, -10.53, -6.33], ["Ti", -2.08, -8.33, -6.32], ["Ti", 0.01, -6.31, -6.31], ["Ti", 2.11, -4.21, -6.39], ["Ti", -4.2, -12.62, -4.2], ["Ti", -2.11, -10.53, -4.12], ["Ti", -0.02, -8.43, -4.21], ["Ti", 2.1, -6.4, -4.2], ["Ti", -4.21, -14.73, -2.09], ["Ti", -2.09, -12.64, -2.14], ["Ti", 0.03, -10.55, -2.1], ["Ti", 2.11, -8.41, -2.09], ["Ti", 4.2, -6.31, -2.2], ["Ti", -2.1, -14.76, -0.02], ["Ti", -0.09, -12.62, -0.01], ["Ti", 2.1, -10.44, 0.0], ["Ti", 4.22, -8.51, 0.0], ["Ti", -2.1, -16.75, 2.11], ["Ti", 0.02, -14.73, 2.09], ["Ti", 2.11, -12.63, 2.18], ["Ti", 4.22, -10.52, 2.1], ["Ti", -6.22, -10.52, -4.19], ["Ti", -4.21, -8.41, -4.2], ["Ti", -2.11, -6.32, -4.2], ["Ti", -0.08, -4.21, -4.2], ["Ti", -4.23, -10.53, -2.09], ["Ti", -2.1, -8.41, -2.12], ["Ti", 0.02, -6.29, -2.12], ["Ti", 2.12, -4.22, -2.02], ["Ti", -4.11, -12.62, -0.01], ["Ti", -2.1, -10.5, -0.01], ["Ti", 0.0, -8.44, 0.0], ["Ti", 2.02, -6.32, -0.01], ["Ti", -4.23, -14.74, 2.09], ["Ti", -2.1, -12.64, 2.13], ["Ti", 0.02, -10.54, 2.11], ["Ti", 2.11, -8.42, 2.1], ["Ti", 4.2, -6.31, 2.19], ["Ti", -2.1, -14.73, 4.2], ["Ti", -0.01, -12.61, 4.21], ["Ti", 2.09, -10.53, 4.18], ["Ti", 4.22, -8.43, 4.19], ["Ti", -6.32, -8.45, -2.12], ["Ti", -4.22, -6.32, -2.12], ["Ti", -2.09, -4.21, -2.1], ["Ti", 0.02, -2.13, -2.12], ["Ti", -6.31, -10.45, -0.02], ["Ti", -4.2, -8.43, 0.0], ["Ti", -2.1, -6.31, 0.0], ["Ti", 0.01, -4.21, -0.01], ["Ti", -4.22, -10.54, 2.12], ["Ti", -2.1, -8.42, 2.13], ["Ti", 0.02, -6.3, 2.11], ["Ti", 2.12, -4.23, 2.09], ["Ti", -4.2, -12.61, 4.2], ["Ti", -2.1, -10.52, 4.14], ["Ti", -0.01, -8.43, 4.21], ["Ti", -8.43, -8.42, -0.01], ["Ti", -6.3, -6.31, 0.01], ["Ti", -4.22, -4.22, 0.01], ["Ti", -2.11, -2.11, 0.01], ["Ti", 0.0, -21.03, -4.21], ["Ti", -6.32, -8.42, 2.12]]}, "run_times": ["relaxations with the learned potential PET-MAD, and not DFT, 4 runs (202 to 208 atoms): 31 to 78 s each on 4 vCPUs (AMD EPYC).", "PBEsol relaxation, in VASP, 4 runs (202 to 208 atoms): 1,105 to 3,277 s each on 32 vCPUs (AMD EPYC, Intel Xeon).", "r²SCAN single point with optical matrix elements, in VASP, 6 runs (202 to 208 atoms): 2,061 to 3,357 s each on 32 vCPUs (AMD EPYC, Intel Xeon).", "PBEsol single point with optical matrix elements, in VASP, 6 runs (202 to 208 atoms): 1,617 to 2,740 s each on 32 vCPUs (AMD EPYC).", "LDA single point with optical matrix elements, in VASP, 6 runs (202 to 208 atoms): 1,536 to 1,952 s each on 32 vCPUs (AMD EPYC)."]}